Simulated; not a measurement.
{"formula": "Fe4Co3", "space_group": "I4/mmm", "property": "magnetic ground state among collinear orders", "method": {"name": "r²SCAN", "program": "dft", "known_error": "On metals of V to Ni other than oxides and halides in our tests, it told rightly whether a magnet has a net moment or is an antiferromagnet in 82 of 96, made strong magnets' net moments 14% too large on average, and gave moments to 13 of 22 that have no magnetic order. Its competing phases and elements may have used any of our builds. Put on one zero, their energies agreed within 0.13 meV per atom in nine of ten, but about one magnetic run in fifty ended in another state."}, "notes": ["The moments are spins alone, and a site's is that within a sphere whose radius is about 0.4 of its atom's shortest bond.", "A label such as Fe1 counts that element's sites, in the structure's order.", "Moments that are too large can reverse the polarisation's sign, as they do in iron.", "r²SCAN puts the magnetic metals Cr, Fe and Co too low in energy beside many of their compounds, so one that has been made can seem unstable, most of all where that element is among its competing phases.", "In our tests r²SCAN made most magnetic metals' net moments too large, a few by over half. A weak moment can be several times too large, and even a large one may not be real."], "caution": "Some of these results are doubtful; see the notes after them.", "values": {"magnetic_order": "ferromagnetic", "kind_of_order_is_decided_in_this_method": true, "net_moment_μB_per_formula_unit": 17.07, "magnetisation_T": 2.48, "site_moments_μB": {"Fe1": 2.96, "Fe2": 3.07, "Co1": 1.95, "Co2": 1.96}, "spin_polarisation_at_fermi_level_percent": -26, "list_of_orders": [{"order": "parallel spins", "energy_meV_per_magnetic_atom": 0}, {"order": "spins opposed in none of the Co2–Fe1 pairs at 2.45 Å, none of the Co2–Fe2 pairs at 2.45 Å, none of the Co1–Fe2 pairs at 2.46 Å and all of the Fe1–Fe1 pairs at 2.50 Å", "energy_meV_per_magnetic_atom": 132}, {"order": "parallel spins on Fe1, Fe2 and Co2 with Co1 opposed", "energy_meV_per_magnetic_atom": 224}, {"order": "spins opposed in all of the Co2–Fe1 pairs at 2.45 Å, none of the Co2–Fe2 pairs at 2.45 Å, none of the Co1–Fe2 pairs at 2.46 Å and none of the Fe1–Fe1 pairs at 2.50 Å", "energy_meV_per_magnetic_atom": 241}]}, "structure": {"cell": {"a": 2.835, "c": 19.99}, "sites": [["Fe", "4e", 0, 0, 0.2874], ["Fe", "4e", 0, 0, 0.4289], ["Co", "2a", 0, 0, 0], ["Co", "4e", 0, 0, 0.142]], "relaxed_in": "r²SCAN", "starting_structure": "a calculated one from the Alexandria database"}, "ground_state": {"method": "r²SCAN", "program": "dft", "energy_above_hull_meV_per_atom": 7}, "notes_on_the_results": {"notes": ["By their coarse meshes of k-points, the list's energies can be several meV off.", "The polarisation is averaged over about 0.1 eV, and is negative since it favours the minority spin.", "This is the lowest state found from 37 collinear starts. The list's distances and energies, per Fe or Co atom, are from rougher runs with fewer k-points, on the structure relaxed from parallel spins. With the two compared states relaxed and with the full k-points, the best other state lies 129 meV per Fe or Co atom higher. The list leaves out further states, from +254 up."]}}